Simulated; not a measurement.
{"formula": "PtCu2", "space_group": "C2/m", "property": "relaxed structure and formation energy", "method": {"name": "r²SCAN", "program": "our DFT code", "known_error": "On alloys and other crystals with few anions or none in our tests, it missed measured formation enthalpies by 0.05 eV per atom and volumes by 1.5% on average. Its competing phases and elements may have used any of our builds. Put on one zero, their energies agreed within 0.13 meV per atom in nine of ten, but about one magnetic run in fifty ended in another state."}, "notes": ["A learned potential took the relaxation's first steps, and DFT finished it. No distortion of lower symmetry was looked for, except any that an order of spins or orbitals brings, so the crystal may be unstable against one.", "The values with spin–orbit coupling rest on a further run, with no atom moved. All the others leave it out. In our tests on six compounds, our DFT code and VASP differed by 0.01 eV per atom on average in the coupling's effect on the formation energy.", "The hull is built from a list of measured and predicted phases of these elements, in the same method. Most of those were relaxed by a learned potential and then loosely by DFT, which in a few left the potential's cell as it was.", "In our tests the cohesive energies of 22 transition metals missed by 0.4 eV per atom on average, and a compound carries its elements' errors in proportion.", "The states at the Fermi level are averaged over about 0.1 eV.", "A label such as Cu1 counts that element's sites, in the structure's order.", "The formation energy is relative to fcc Pt and fcc Cu."], "values": {"formation_energy_eV_per_atom": -0.151, "energy_above_hull_meV_per_atom": 17, "cohesive_energy_eV_per_atom": 4.64, "band_gap_eV": 0.0, "states_at_fermi_level_per_eV_per_atom": 0.42, "unenhanced_sommerfeld_coefficient_mJ_per_K2_per_mol_of_atoms": 0.99, "density_g_per_cm3": 13.87, "volume_Å3_per_atom": 12.86, "magnetic_order": "none", "formation_energy_with_spin_orbit_eV_per_atom": -0.14, "band_gap_with_spin_orbit_eV": 0.0, "states_at_fermi_level_with_spin_orbit_per_eV_per_atom": 0.44, "dimensions_of_bonding": 3, "is_polar": false, "nearest_neighbours_Å": {"Pt–Cu": 2.56, "Cu–Cu": 2.59}, "neighbours": {"Pt": "10 Cu at 2.56 to 2.66 Å and 2 Pt at 2.77 Å [cuboctahedron]", "Cu1": "6 Cu (2 at 2.61 and 4 at 2.69 Å) and 6 Pt (4 at 2.61 and 2 at 2.65 Å) [cuboctahedron]", "Cu2": "8 Cu (2 at 2.59, 2 at 2.61 and 4 at 2.62 Å) and 4 Pt at 2.63 Å [cuboctahedron]", "Cu3": "5 Pt at 2.56 to 2.66 Å and 7 Cu at 2.59 to 2.69 Å [cuboctahedron]"}, "lowest_mixture_of_other_formulas": [{"formula": "PtCu3", "space_group": "P4/mmm", "share_of_atoms": 0.667, "formation_energy_eV_per_atom": -0.16, "structure_is_by_analogy": true}, {"formula": "PtCu", "space_group": "R-3m", "share_of_atoms": 0.333, "formation_energy_eV_per_atom": -0.184, "structure_is_from": "the Materials Project"}], "energy_above_that_mixture_meV_per_atom": 17}, "structure": {"cell": {"a": 8.114, "b": 3.79, "c": 5.219, "beta": 105.91}, "sites": [["Pt", "4i", 0.3389, 0, 0.1777], ["Cu", "2a", 0, 0, 0], ["Cu", "2c", 0, 0, 0.5], ["Cu", "4i", 0.331, 0, 0.6648]], "relaxed_in": "r²SCAN", "before_relaxation": {"source": "a calculated one from the Alexandria database", "space_group": "C2/m", "cell": {"a": 8.236, "b": 3.816, "c": 5.284, "beta": 105.97}, "sites": [["Pt", "4i", 0.3386, 0, 0.1765], ["Cu", "2a", 0, 0, 0], ["Cu", "2c", 0, 0, 0.5], ["Cu", "4i", 0.3315, 0, 0.6647]]}}, "notes_on_the_results": {"notes": ["Another structure of this formula, one from Alexandria in space group I4_1/amd, lies 8 meV per atom below the crystal. That structure has a formation energy of −0.159 eV per atom and 12.8 Å³ per atom, and is listed with 12 atoms in its primitive cell. On its own mesh of k-points, that structure's gap is zero in r²SCAN.", "No lower state came from starting with parallel or opposed spins."]}, "run_times": {"relaxation_and_ground_state": ["The learned potential PET-MAD, first guess at the structure, which DFT may not use (6 atoms): 16 s on 4 vCPUs (AMD EPYC).", "Our DFT code, r²SCAN single point, 8 runs (6 atoms): from 12 s (120 k-points, spin-polarised) to 54 s (1,296 k-points) on 4 vCPUs (Intel Xeon), summing to 3.5 min.", "Our DFT code, r²SCAN single point, 4 runs (12 atoms, spin-polarised, light settings): from 9 s (240 k-points) to 24 s (225 k-points) on 16 vCPUs, summing to 64 s.", "Our DFT code, r²SCAN relaxation (6 atoms, 480 k-points, 6 steps): 11 s on 16 vCPUs (Intel Xeon).", "Our DFT code, r²SCAN single point with band energies (6 atoms, 576 k-points, bands at 814 k-points): 12 s on 16 vCPUs (AMD EPYC).", "Our DFT code, r²SCAN single point with density of states (6 atoms, 288 k-points, 2,304-point k-mesh for the density of states): 10 s on 16 vCPUs (Intel Xeon).", "Our DFT code, r²SCAN+SOC single point with density of states (6 atoms, 288 k-points, 2,304-point k-mesh for the density of states): 23 s on 16 vCPUs (Intel Xeon).", "Together these used 47 vCPU-minutes."]}}